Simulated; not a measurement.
{"formula": "YBiSe3", "space_group": "P2_1/m", "property": "effective masses", "method": {"name": "r²SCAN+rVV10 without spin–orbit coupling or phonons, as the bare bands' conductivity masses, averaged over each edge's carriers at 300 K", "program": "The DFT code and BoltzTraP2 26.3.1"}, "notes": ["A carrier's mass is the harmonic mean over directions.", "The distance to the next band is the least at one k-point, among the states within 0.1 eV of the edge.", "Spin–orbit coupling on its heavy atoms can change the masses markedly.", "Coordinates of k are in the reciprocal axes of the conventional cell.", "The remaining notes are on the crystal's structure and ground state.", "Without spin–orbit coupling, the gap in r²SCAN+rVV10 of a compound of Pb, Bi or Po can be far wider than the real one, as it is in PbTe and Bi₂Te₃.", "With spin–orbit coupling a gap in r²SCAN+rVV10 is usually too narrow, so it needn't be nearer the real one than the gap without."], "caution": "Some of these results are doubtful; see the notes after them.", "structure": {"cell": {"a": 7.117, "b": 4.118, "c": 10.389, "beta": 100.81}, "sites": [["Y", "2e", 0.235, 0.25, 0.4784], ["Bi", "2e", 0.3505, 0.25, 0.8555], ["Se", "2e", 0.5559, 0.25, 0.3531], ["Se", "2e", 0.748, 0.25, -0.0154], ["Se", "2e", 0.9761, 0.25, 0.6638]], "relaxed_in": "r²SCAN+rVV10", "starting_structure": "a calculated one from the Alexandria database"}, "values": {"electron_mass_mₑ": 0.76, "electron_masses_by_direction_mₑ": {"at 3° from [101]": 0.43, "along b": 0.68, "at 18° from [10−1]": 5.8}, "electron_density_of_states_mass_mₑ": 1.8, "effective_density_of_conduction_states_at_300_K_per_cm3": 6.1e+19, "conduction_bottom_at": "near k = (0.08, 0, −0.03)", "distance_to_the_next_conduction_band_eV": 0.09, "hole_mass_mₑ": 0.66, "hole_masses_by_direction_mₑ": {"at 5° from the normal to the ab plane": 0.32, "along b": 1.2, "at 5° from a": 1.8}, "hole_density_of_states_mass_mₑ": 1.4, "effective_density_of_valence_states_at_300_K_per_cm3": 4.4e+19, "valence_top_at": "near k = (0, 0.05, 0.5)", "distance_to_the_next_valence_band_eV": 0.24}, "ground_state": {"method": "r²SCAN+rVV10", "program": "dft", "energy_above_hull_meV_per_atom": 36, "magnetic_order": "none"}, "notes_on_the_results": {"notes": ["HSE06 puts the conduction bottom at zone-boundary point k = (0.5, 0, −0.5), so the electrons' masses may differ from these."], "on_the_method": {"known_error": "Spin–orbit coupling takes much of this crystal's gap, so these masses can be far off, which our tests don't cover."}}, "run_times": {"this_property": ["r²SCAN+rVV10 single point with band energies, 6 runs (10 atoms, 36 k-points): from 9 s (bands at 52 k-points) to 19 s (bands at 320 k-points) on 16 vCPUs (AMD EPYC), summing to 91 s.", "r²SCAN+rVV10 single point with band energies (10 atoms, 36 k-points, bands at 2 k-points): 11 s on 4 vCPUs (AMD EPYC).", "BoltzTraP2, band interpolation and Boltzmann transport (10 atoms, 6 bands, 796 irreducible k-points): 26 s on 4 vCPUs (Intel Xeon).", "Together these used 27 vCPU-minutes."]}}